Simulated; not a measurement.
{"formula": "W", "space_group": "Im-3m", "property": "the elastic constants, and the bulk, shear and Young's moduli", "method": {"name": "small strains, starting from the crystal as relaxed in rVV10", "program": "VASP 6.6.1", "run_in": "rVV10", "as_run": ["VASP strained the relaxed crystal, in rVV10."], "in_general": "The cell is strained slightly along each independent direction, its atoms are relaxed, and the elastic constants are read from the stresses, in the ground state's own method and magnetic order. The moduli are Hill's means for a dense polycrystal at 0 K. They say how a perfect crystal gives at first, and nothing of when it yields or breaks. Our DFT code, VASP or ABINIT gives the forces and stresses, and our own scripts fit the constants to them. Outside our DFT code they also relax the atoms, and they correct VASP's stress for its cutoff."}, "notes": ["VASP strained the relaxed crystal, in rVV10."], "values": {"bulk_modulus_in_GPa": 300, "shear_modulus_in_GPa": 151, "Young's_modulus_in_GPa": 388}, "structure": {"cell": {"a": 3.205}, "sites": [["W", "2a", 0, 0, 0]], "relaxed_in": "rVV10", "starting_structure": "a measured one from the Crystallography Open Database"}, "notes_on_the_results": {"notes": ["Elastic constants in GPa (atoms relaxed under strains of about 2%): C₁₁ = 508, C₁₂ = 196, C₄₄ = 148.", "A polycrystal, by Hill's mean: bulk modulus 300 GPa, shear modulus 151 GPa, Young's modulus 388 GPa, Poisson's ratio 0.28."]}, "run_times": {"this_calculation": ["The learned potential PET-OMat, finite-difference Hessian to precondition DFT's relaxation, 2 runs (1 atom): 1 s each on 4 vCPUs (AMD EPYC).", "VASP, rVV10 relaxation in a fixed cell for the elastic constants, 2 runs (1 atom, 29×29×29 k-mesh, 1 step): 1.7 min each on 16 vCPUs (AMD EPYC).", "Together these used 55 vCPU-minutes."]}}